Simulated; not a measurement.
{"series": "The residual resistivity of Ta (bcc) with Si on sites of Ta", "what_changes": "their number", "about": "These values are gathered from the members' own records, and the series may have further members that aren't given here. A pair of members is compared in the methods that have both. The methods disagree on it if two put it in opposite orders, each by more than any stated margin, and it's otherwise too close to tell if one is within that margin. Signs are counted likewise. A percentage is null where the mean size is within the margin. Agreement between methods doesn't show that they're right.", "quantities": [{"quantity": "the residual resistivity, in µΩ·cm", "methods_and_checks": ["The Kubo–Greenwood formula on plane-wave DFT in VASP, with our own extrapolation from an added scattering rate η to none, in three random supercells of about 200 sites, with their atoms at rest after relaxations by a learned potential and then PBEsol. The cells' scatter leaves a value unsure by several per cent or more, in all the methods alike, so close members' order is unsure. We didn't calculate whether a crystal would hold so much disorder. We compared about 680 of our results with about 3 defects for each 100 sites, in PBEsol, with the dilute limit by another method and program, which they needn't match exactly. In hosts with ample carriers, about 530 defects with no spin gave a median of 0.99 times that limit, with four fifths between 0.78 and 1.22 times, and all between 0.3 and 2.5. Another 70 weak scatterers, whose limit is under 5 µΩ·cm, gave 0.8 to 2.3 times, and 34 that were run with spin 0.2 to 1.9. In semimetals and other hosts with few carriers, 46 gave 0.1 to 3.3 times. That leaves out the cases that we call unresolved and ten whose guests lay in another place, and no larger amount was compared. The functionals share these errors, so their spread is no bound on them. This method narrowly passed its lab check on crystals. r²SCAN (or PBEsol, for three with moments) was off by a factor of 1.32 on average, where our limit for passing is 1.35, against the measured residual resistivities of 21 crystals with 2 to 26% of vacancies or solutes. It gave 0.6 to 1.3 times the measured value, but 3.5 times for one nitride whose perfect crystal is unstable. It put in the right order all ten pairs that differ only in amount, and whose measured values differ by over 20%. None had interstitials or exchanged atoms, and none was of NiAl, TiN, Ru, Mo, Rh or Ir."], "members": [{"member": "3.0 for each 100 of all its sites", "r²SCAN": 15.5, "PBEsol": 15.6, "LDA": 15.6}, {"member": "6.0 for each 100 of all its sites", "r²SCAN": 32.2, "PBEsol": 31.4, "LDA": 30.8}, {"member": "12.0 for each 100 of all its sites", "r²SCAN": 68.4, "PBEsol": 65.8, "LDA": 64.7}], "agreement": {"margin": 2.0, "all methods": {"on_each_member's_sign": {"agree": 3, "disagree": 0}, "on_each_pair's_order": {"agree": 3, "disagree": 0}}, "PBEsol against r²SCAN": {"on_each_member's_sign": {"agree": 3, "disagree": 0}, "on_each_pair's_order": {"agree": 3, "disagree": 0}, "mean_difference": -1.1, "mean_absolute_difference_as_percent_of_the_mean_size": 3.0, "mean_absolute_difference_in_changes_between_members_as_percent_of_their_mean_size": 5.1}, "LDA against r²SCAN": {"on_each_member's_sign": {"agree": 3, "disagree": 0}, "on_each_pair's_order": {"agree": 3, "disagree": 0}, "mean_difference": -1.67, "mean_absolute_difference_as_percent_of_the_mean_size": 4.5, "mean_absolute_difference_in_changes_between_members_as_percent_of_their_mean_size": 7.2}}}]}